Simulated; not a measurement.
{"formula": "TlInSe2", "space_group": "I4/mcm", "property": "the elastic constants, and the bulk, shear and Young's moduli, in HSE06+D3", "method": {"name": "small strains in HSE06, starting from the crystal as relaxed in HSE06+D3", "program": "dft", "run_in": "HSE06+D3", "as_run": ["The DFT code strained the relaxed crystal in HSE06+D3. Its stresses are corrected for a coarse k-mesh by runs of r²SCAN+rVV10."], "in_general": "The crystal is relaxed in HSE06, with D3 dispersion if its ground state is in HSE06+D3 or has layers, chains or molecules, and strained slightly along each independent direction, in its magnetic order. Each cell's atoms are relaxed on a coarse k-mesh, and r²SCAN's change of stress on a fine one corrects for that, except in magnetic, correlated or nearly gapless insulators. The moduli are Hill's means at 0 K. The DFT code relaxes the crystal and each strained cell's atoms, and gives the stresses. Our own scripts combine them and fit the constants."}, "notes": ["The DFT code strained the relaxed crystal in HSE06+D3. Its stresses are corrected for a coarse k-mesh by runs of r²SCAN+rVV10."], "structure": {"cell": {"a": 7.916, "c": 6.782}, "sites": [["Tl", "4a", 0, 0, 0.25], ["In", "4b", 0, 0.5, 0.25], ["Se", "8h", 0.1761, 0.6761, 0]], "relaxed_in": "HSE06+D3", "starting_structure": "a measured one from the Crystallography Open Database"}, "values": {"bulk_modulus_in_HSE06+D3_in_GPa": 34, "shear_modulus_in_HSE06+D3_in_GPa": 19, "Young's_modulus_in_HSE06+D3_in_GPa": 47}, "notes_on_the_results": {"notes": ["Elastic constants in GPa (atoms relaxed under strains of about 1%, x along a and y in the plane of a and b): C₁₁ = 54.7, C₁₂ = 18.1, C₁₃ = 18.6, C₃₃ = 89.9, C₄₄ = 16.4, C₆₆ = 15.3.", "A polycrystal, by Hill's mean: bulk modulus 33.6 GPa, shear modulus 18.6 GPa, Young's modulus 47.1 GPa, Poisson's ratio 0.27.", "Held at the hybrid's lattice and not its own, and with its atoms relaxed, r²SCAN+rVV10 gives a bulk modulus of 40.5 GPa and a shear modulus of 19.6 GPa."]}, "run_times": {"this_calculation": ["r²SCAN+rVV10 relaxation in a fixed cell for the elastic constants, 5 runs (8 atoms, 256 k-points): from 12 s (3 steps) to 48 s (6 steps) on 16 vCPUs, summing to 2.9 min.", "HSE06+D3 relaxation in a fixed cell for the elastic constants, 4 runs (8 atoms, 45 k-points, 3 steps): 63 s to 1.9 min each on 16 vCPUs (AMD EPYC), summing to 6.5 min.", "r²SCAN+rVV10 single point for the elastic constants, 6 runs (8 atoms): from 11 s (45 k-points) to 27 s (256 k-points) on 4 vCPUs (Intel Xeon), summing to 1.7 min.", "r²SCAN+rVV10 single point for the elastic constants, 2 runs (8 atoms, 256 k-points): 6 to 9 s each on 16 vCPUs.", "Together these used 2.7 vCPU-hours."]}}